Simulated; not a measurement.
{"formula": "YTaO4", "space_group": "P2/c", "property": "an insulator's gap by self-consistent GW, with excitons in the screening", "method": {"name": "QSGW with the vertex, starting from the crystal as relaxed in r²SCAN", "program": "VASP 6.6.1; our DFT code", "as_run": ["QSGW with the vertex, by VASP on top of our DFT code's G₀W₀, on the structure that r²SCAN relaxed in our DFT code, without spin–orbit coupling or phonons. Starting from HSE06, the levels and orbitals are iterated in both G and the screening, first plainly and then with the attraction between electrons and holes in the screening."], "by_quantity": ["band gap, least direct gap: QSGW with the vertex"], "in_general": "Quasiparticle self-consistent GW, with a vertex that adds the attraction between electrons and holes to its screening, and so removes most of plain QSGW's excess. A like method missed measured gaps by 0.3 eV on average over 101 crystals (Großmann and colleagues, 2025). Spin–orbit coupling and phonons, which both narrow gaps, are left out. Our DFT code calculates the first step and VASP the further cycles. Our own scripts extrapolate the first step in plane waves and k-points, add the cycles' change, corrected for their coarse mesh, and interpolate onto denser bands.", "caveats": ["The vertex's step is from 8 k-points, with 38 filled bands and 32 empty ones. The numerical error is about ±0.29 eV, its largest part from the vertex's bands and cycles."]}, "notes": ["QSGW with the vertex, by VASP on top of our DFT code's G₀W₀, on the structure that r²SCAN relaxed in our DFT code, without spin–orbit coupling or phonons. Starting from HSE06, the levels and orbitals are iterated in both G and the screening, first plainly and then with the attraction between electrons and holes in the screening.", "The attraction between electrons and holes makes the electrons screen more strongly, and that is what narrows the gap."], "structure": {"cell": {"a": 5.115, "b": 5.459, "c": 5.305, "beta": 96.46}, "sites": [["Y", "2e", 0, 0.234, 0.25], ["Ta", "2f", 0.5, 0.6947, 0.25], ["O", "4g", 0.2512, 0.0841, 0.5994], ["O", "4g", 0.2683, 0.4367, 0.9925]], "relaxed_in": "r²SCAN", "starting_structure": "a measured one from the Crystallography Open Database"}, "values": {"band_gap_by_QSGW_with_the_vertex_in_eV": 7.06, "least_direct_gap_by_QSGW_with_the_vertex_in_eV": 7.49}, "notes_on_the_results": {"notes": ["Band gap by QSGW with the vertex: 7.06 eV, indirect, from Γ to a point near k = (0.34, 0.5, 0.36). The least direct gap is 7.49 eV, at a point near k = (0.23, 0.29, 0.26). Here k is in the reciprocal axes of the conventional cell.", "Between the two edge states HSE06 gives a gap of 5.70 eV, one step of GW from it gives 6.68, QSGW gives 7.51 and QSGW with the vertex gives 7.06.", "Spin–orbit coupling narrows r²SCAN's gap by 0.02 eV, which isn't included."], "on_the_method": {"uncertainty_of_the_calculation": {"band gap": "0.29 eV"}}}, "run_times": {"this_calculation": ["Our DFT code, G₀W₀@HSE06 quasiparticle energies with their ground state (12 atoms, 16 k-points, 382 bands, 100 eV screening cutoff): 62 s on 4 vCPUs (AMD EPYC).", "Our DFT code, G₀W₀@HSE06 quasiparticle energies with their ground state (12 atoms, 32 k-points, 382 bands, 100 eV screening cutoff): 36 s on 16 vCPUs (AMD EPYC).", "Our DFT code, G₀W₀@r²SCAN quasiparticle energies with their ground state, 4 runs (12 atoms, 4 k-points): from 9 s (382 bands, 100 eV screening cutoff) to 1.8 min (1,463 bands, 260 eV screening cutoff) on 4 vCPUs (AMD EPYC), summing to 2.7 min.", "Our DFT code, r²SCAN single point with band energies, 3 runs (12 atoms, 72 k-points): from 5 s (bands at 2 k-points) to 10 s (bands at 10 k-points) on 4 vCPUs (AMD EPYC), summing to 23 s.", "Our DFT code, r²SCAN+SOC single point with band energies (12 atoms, 72 k-points, with a search for the band edges over many further k-points): 7 s on 16 vCPUs (AMD EPYC)."]}}